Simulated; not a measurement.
{"formula": "Cs2CrO4", "space_group": "Pnma", "property": "relaxed structure and ground state", "method": {"name": "vdW-DF3-opt2", "program": "VASP 6.6.1", "in_general": "The crystal is relaxed with density functional theory in VASP, a plane-wave PAW code, using vdW-DF3-opt2, a nonlocal van der Waals functional, with spin. DFT starts from a learned potential's guess (PET-MAD or PET-OMat) where that lies near the starting structure, and from the starting structure too where the guess goes far. A few collinear magnetic orders are tried wherever a moment survives, and the relaxation keeps the starting symmetry unless such an order lowers it. All this is at 0 K, for perfectly ordered crystals, without zero-point energy, spin–orbit coupling or a Hubbard U. VASP gives the energies, forces and stresses, and our own optimiser moves the atoms and the cell, with the stress corrected for the finite cutoff."}, "structure": {"cell": {"a": 8.372, "b": 6.24, "c": 11.1}, "sites": [["Cs", "4c", 0.0168, 0.25, 0.1947], ["Cs", "4c", 0.332, 0.25, 0.9093], ["Cr", "4c", 0.2639, 0.25, 0.5797], ["O", "4c", 0.2073, 0.25, 0.4367], ["O", "4c", 0.4607, 0.25, 0.5885], ["O", "8d", 0.1923, 0.0329, 0.646]], "relaxed_in": "vdW-DF3-opt2", "starting_structure": "a measured one from the Crystallography Open Database", "before_relaxation": {"space_group": "Pnma", "cell": {"a": 8.363, "b": 6.226, "c": 11.135}, "sites": [["Cs", "4c", 0.019, 0.25, 0.2], ["Cs", "4c", 0.322, 0.25, 0.917], ["Cr", "4c", 0.242, 0.25, 0.583], ["O", "4c", 0.178, 0.25, 0.447], ["O", "4c", 0.433, 0.25, 0.583], ["O", "8d", 0.178, 0.039, 0.65]]}}, "values": {"volume_Å3_per_atom": 20.71, "density_g_per_cm3": 4.37, "formation_energy_eV_per_atom": -2.22, "band_gap_eV": 3.09, "least_direct_gap_eV": 3.12, "magnetic_order": "none"}, "measured": ["Measured at an unlisted temperature: a = 8.363 Å, b = 6.226 Å and c = 11.135 Å (Miller, Zeitschrift für Kristallographie, 1938; COD 1010443). Cells that old were often given in kX units, and so may be 0.2% too short. The relaxed volume is the same. In the measured cell, the relaxed fractional coordinates put every atom within 0.28 Å of its measured place. One Cr atom's 4 nearest O in the measured crystal lie at a mean of 1.60 Å, and in the relaxed one the same atoms lie at a mean of 1.65 Å. Either the calculation or the measurement may be at fault, since published coordinates are often much less sure than the cell."], "notes_on_the_results": {"notes": ["Relaxed Cs₂CrO₄: space group Pnma, 28 atoms in the primitive cell, 20.71 Å³ per atom, 4.37 g/cm³", "Neighbours: Cs1 has 9 O at 2.97 to 3.34 Å. Cs2 has 11 O at 3.11 to 3.72 Å and 4 Cr (1 at 3.62, 1 at 3.70 and 2 at 3.74 Å) [2 more O at 4.44 Å]. Cr has 4 O (3 at 1.65 and 1 at 1.66 Å) [CrO₄ tetrahedron]. O1 has 1 Cr at 1.66 Å and 5 Cs (4 at 2.97 to 3.15 and 1 at 3.58 Å). O2 has 1 Cr at 1.65 Å and 5 Cs at 3.11 to 3.72 Å. O3 has 1 Cr at 1.65 Å and 5 Cs at 3.05 to 3.43 Å.", "DFT ends in this structure both from the starting structure and from a learned potential's guess.", "Formation energy: −2.220 eV per atom, from bcc Cs (space group Im-3m), antiferromagnetic bcc Cr (space group Im-3m) and O₂ molecules.", "Magnetism: no moments survive from a start with parallel spins.", "Band gap (vdW-DF3-opt2): 3.09 eV, indirect, from a point near k = (0, 0.3, 0) to Γ. The least direct gap is 3.12 eV, at Γ. Here k is in the reciprocal axes of the conventional cell."]}, "run_times": {"this_calculation": ["The learned potential PET-OMat, first guess at the structure, which DFT may not use (28 atoms): 9 s on 4 vCPUs (AMD EPYC).", "VASP, vdW-DF3-opt2 single point, 3 runs (28 atoms): from 2.6 min (12 k-points, spin-polarised, light settings) to 5.5 min (36 k-points) on 32 vCPUs, summing to 11 min.", "The learned potential PET-OMat, finite-difference Hessian to precondition DFT's relaxation, 2 runs (28 atoms): 11 to 12 s each on 4 vCPUs (AMD EPYC).", "VASP, vdW-DF3-opt2 relaxation, 2 runs (28 atoms): 6.2 min (12 k-points, 5 steps) and 23 min (8 k-points, 6 steps) on 32 vCPUs (AMD EPYC).", "VASP, vdW-DF3-opt2 single point with band energies (28 atoms, 16 k-points, bands at 84 k-points): 20 min on 32 vCPUs (AMD EPYC).", "Together these used 32 vCPU-hours."]}}